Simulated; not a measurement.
{"formula": "Mn3Al2Si3O12", "space_group": "Ia-3d", "property": "the elastic constants, and the bulk, shear and Young's moduli", "method": {"name": "small strains, starting from the crystal as relaxed in vdW-DF2", "program": "VASP 6.6.1", "run_in": "vdW-DF2", "as_run": ["VASP strained the relaxed crystal, in vdW-DF2."], "in_general": "The cell is strained slightly along each independent direction, its atoms are relaxed, and the elastic constants are read from the stresses, in the ground state's own method and magnetic order. The moduli are Hill's means for a dense polycrystal at 0 K. They say how a perfect crystal gives at first, and nothing of when it yields or breaks. Our DFT code, VASP or ABINIT gives the forces and stresses, and our own scripts fit the constants to them. Outside our DFT code they also relax the atoms, and they correct VASP's stress for its cutoff."}, "notes": ["VASP strained the relaxed crystal, in vdW-DF2."], "values": {"bulk_modulus_in_GPa": 151, "shear_modulus_in_GPa": 79, "Young's_modulus_in_GPa": 202}, "structure": {"cell": {"a": 11.868}, "sites": [["Mn", "24c", 0.125, 0, 0.25], ["Al", "16a", 0, 0, 0], ["Si", "24d", 0.375, 0, 0.25], ["O", "96h", 0.0348, 0.0457, 0.6525]], "relaxed_in": "vdW-DF2", "starting_structure": "a measured one from the Crystallography Open Database"}, "notes_on_the_results": {"notes": ["Elastic constants in GPa (atoms relaxed under strains of about 1%, averaged over magnetic domains): C₁₁ = 261, C₁₂ = 96.1, C₄₄ = 77.2.", "A polycrystal, by Hill's mean: bulk modulus 151 GPa, shear modulus 79.2 GPa, Young's modulus 202 GPa, Poisson's ratio 0.28."]}, "run_times": {"this_calculation": ["The learned potential PET-OMat, finite-difference Hessian to precondition DFT's relaxation, 5 runs (80 atoms): 29 to 81 s each on 4 vCPUs (AMD EPYC), summing to 4.7 min.", "VASP, vdW-DF2 relaxation in a fixed cell for the elastic constants, 5 runs (80 atoms, 3×3×3 k-mesh, spin-polarised): from 30 min (2 steps) to 3.1 h (4 steps) on 32 vCPUs, summing to 8.6 h.", "Together these used 275 vCPU-hours."]}}